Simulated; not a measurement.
{"formula": "Cs2CeCl6", "space_group": "P-3m1", "property": "spin–orbit splittings at the band edges", "method": {"name": "r²SCAN with spin–orbit coupling", "program": "dft", "known_error": "In our tests on 11 semiconductors with no atom heavier than tellurium, r²SCAN's split-off energies were typically 5% under the measured ones (in Carrier and Wei, arXiv:cond-mat/0403409), while its gaps are usually too narrow, and its spin splittings have had only one test against measurement (Sakano et al., arXiv:1205.3005)."}, "notes": ["The bands, and so the gap, were made self-consistent with spin–orbit coupling, with no atom moved.", "The crystal has an inversion, which with time reversal keeps every level twofold, so no band's spins are split.", "The remaining notes are on the crystal's structure and ground state.", "The gap of a halide in r²SCAN+rVV10 is typically 25 to 35% too narrow, by our tests."], "values": {"r²SCAN_gap_without_the_coupling_eV": 1.86, "r²SCAN_gap_with_the_coupling_eV": 1.78, "valence_top_at": "Γ", "conduction_bottom_at": "M", "valence_spin_splitting_meV": 0, "valence_spin_splitting_coefficient_α_eV_Å": 0, "conduction_spin_splitting_meV": 0, "conduction_spin_splitting_coefficient_α_eV_Å": 0}, "structure": {"cell": {"a": 7.43, "c": 5.969}, "sites": [["Cs", "2d", "1/3", "2/3", 0.2633], ["Ce", "1a", 0, 0, 0], ["Cl", "6i", 0.1696, 0.8304, 0.757]], "relaxed_in": "r²SCAN+rVV10", "starting_structure": "a calculated one from the Materials Project"}, "ground_state": {"method": "r²SCAN+rVV10", "program": "dft", "energy_above_hull_meV_per_atom": 0, "magnetic_order": "none"}, "notes_on_the_results": {"notes": ["Without the coupling, neither edge is a threefold level that lies clear of the other bands, so no split-off energy is given."]}, "run_times": {"this_property": ["r²SCAN single point, 2 runs (9 atoms): 14 s (36 k-points) and 25 s (175 k-points) on 4 vCPUs (AMD EPYC).", "r²SCAN single point with band energies, 2 runs (9 atoms, 36 k-points): 15 s (bands at 31 k-points) and 22 s (bands at 55 k-points) on 4 vCPUs (AMD EPYC).", "r²SCAN+SOC single point with band energies (9 atoms, 36 k-points, with a search for the band edges over many further k-points): 69 s on 16 vCPUs (AMD EPYC).", "Together these used 23 vCPU-minutes."]}}